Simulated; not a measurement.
{"material": "amorphous In₂O₃", "defect": "Sb in place of In", "method": "These results are calculated by density functional theory, in the hybrid HSE06 unless a key names another functional. The film is modelled by 6 periodic cells, with no surface, which were chosen from 8 for a low energy and a wide gap. First the learned potential PET-MAD-S 1.6 quenched them from the melt at about 60 K/ps, with springs to keep hot anions from pairing. r²SCAN then aged each by keeping whichever of over 100 local disturbances lowered it, and r²SCAN+rVV10 relaxed it to zero stress. Plain r²SCAN then relaxed its atoms once more. Each site is a random In atom of a cell. The film only relaxes about the defect, and isn't melted or annealed with it, so an impurity that was there during growth may be bonded otherwise. Our plane-wave PAW DFT code relaxed each charge at fixed volume and spin, first in r²SCAN (500 eV) from distorted starts and from the neighbouring charges' structures, and then in HSE06 (450 eV) from the best of those, at the k-point (¼, ¼, ¼), with Γ too for the band edges. Spin–orbit coupling and zero-point motion are left out. Charged cells have Kumagai and Oba's correction, and vertical levels that of Gake et al., both in our own code, with the film's dielectric constants from perturbation theory in r²SCAN, at Γ in one to three of its cells.", "known_error": "In our tests, mostly on vacancies, H and main-group guests in oxides and nitrides, a site's thermodynamic level in HSE06 moved by 0.05 eV in VASP at the same structures (root mean square), by 0.2 in a cell four times as large, and by 0.2 with 60% more starts, which moved a mean of six sites by 0.1. Most hardly moved, and a few by 1 eV or more. Those starts moved HSE06's vertical levels by 0.4 eV, and formation energies in both HSE06 and r²SCAN by 0.2, apart from two sites in Si₃N₄. Where we compared them, HSE06's gaps of such cells lay from about 1.5 eV under measured ones (SiO₂ and AlN) to about 1 over (Nb₂O₅), so whether a level near an edge is in a real film's gap isn't settled.", "check_against_measurements": "In HSE06, eleven vertical levels in amorphous oxides were 0.9 eV from measured absorption, photoemission and detrapping energies (root mean square), which misses our bar of 0.6, though an absorption also has the attraction that these leave out. The error in a change was 1.2 eV, against 2.1 for predicting none. HSE06's thermodynamic levels in two silicate glasses failed against redox potentials in melts: under 80% of pairs were in order, and changes were worse than predicting none. A melt compensates each charge and these cells don't, and the errors follow the defect's charge, by about 1 eV for each unit.", "definitions": "A level is the Fermi level at which two relaxed charges are equal in energy, whatever barrier lies between them. A vertical level keeps the atoms of its first charge, and has no attraction between electron and hole. Each method's edges are its own highest filled and lowest empty levels of the same cell with nothing added. They can be tail states, and they and the film's own traps can lie on the miscoordinated atoms that a fast quench leaves. U is the level at which a charge gains an electron less that at which it loses one. It is given only at sites where every carrier is on or beside the defect, and the spin on the Sb changes in both steps with no bond between anions made or broken, so its mean needn't be the difference of the mean levels. A carrier counts as spread if under about half of it lies in a sphere of 15 atoms' volume. So small a cell can't hold a shallow, hydrogen-like state. A state with no unpaired electron is spin-restricted. Each method has its own state of each charge, which is the lowest that it found, except that one with a spread carrier has to be 0.7 eV lower to count, and one with a carrier trapped elsewhere 0.5 eV. Charges that weren't tried can be lower, as the film itself can trap further carriers. A bond is any contact within 0.45 Å of the covalent radii's sum that no third atom bridges at over 80°. Formation energies have the Fermi level at the method's own valence edge, and exchange atoms with rhombohedral Sb and tetragonal In. They leave out what the glass itself gained, where undoing the defect shows a gain. If the Sb held all the change, its formal valence would be the charge plus 3. An atom's spin or share is that in its Voronoi cell.", "charges_tried": ["+2", "+1", "0", "−1"], "site": "6 of 6", "place_angstrom": [6.56, 4.09, 10.12], "bonds_of_the_In_that_was_there_in_r2scan": "O at 2.09, O at 2.12, O at 2.19, O at 2.21, O at 2.30, O at 2.45 Å", "the_host_cells_atoms_by_number_of_bonds_in_r2scan": {"In": {"4": 2, "5": 14, "6": 26}, "O": {"3": 18, "4": 45}}, "structure_before_relaxing_made_from_the_r2scan_host": {"lattice_angstrom": [[11.259, -0.035, -0.654], [-0.027, 11.028, 0.091], [-0.638, 0.089, 11.024]], "positions_angstrom": {"In1": [0.72, 10.88, 9.2], "In2": [7.15, 8.45, 10.65], "In3": [4.49, 6.58, 10.65], "In4": [0.12, 1.04, 3.7], "In5": [6.17, 4.48, 4.5], "In6": [6.63, -0.08, 4.91], "In7": [7.61, 6.42, 7.94], "In8": [10.41, 7.83, 2.29], "In9": [1.18, 4.99, 9.66], "In10": [8.27, 10.17, 2.39], "In11": [10.81, 8.02, 9.07], "In12": [3.63, 9.6, 10.62], "In13": [7.71, 7.74, 4.87], "In14": [8.23, 2.53, 2.06], "In15": [1.79, 7.67, 4.61], "In16": [1.99, 6.27, 1.59], "In17": [2.97, 4.67, 5.1], "In18": [6.49, 0.82, 10.46], "In19": [0.87, 2.53, 6.79], "In20": [9.32, 2.75, 8.66], "In21": [5.06, 8.12, 2.64], "In22": [4.71, 7.29, 5.83], "In23": [-0.7, 5.95, 6.53], "In24": [1.87, 10.05, 2.02], "In25": [1.62, 2.41, 0.79], "In26": [3.01, 10.61, 6.04], "In27": [4.08, 4.63, 8.11], "In28": [4.63, 3.55, 1.15], "In29": [5.5, 9.62, 8.06], "In30": [9.04, 2.07, 5.19], "In31": [2.17, 7.76, 7.84], "In32": [10.31, 10.77, -0.1], "In33": [7.63, 5.96, 1.83], "In34": [10.71, 9.65, 5.24], "In35": [3.25, 1.99, 3.69], "In36": [8.71, 10.1, 7.73], "In37": [10.16, 5.12, -0.29], "In38": [6.27, 1.98, 7.12], "In39": [0.11, 4.35, 3.65], "In40": [3.28, 1.84, 8.97], "In41": [5.28, 0.47, 1.94], "O42": [10.8, 5.76, 1.65], "O43": [1.98, 3.65, 8.28], "O44": [2.46, 2.71, 5.44], "O45": [6.4, 7.57, 1.16], "O46": [0.03, 9.66, 11.04], "O47": [4.36, 3.42, 9.99], "O48": [8.71, 8.06, 8.79], "O49": [2.01, 0.73, 7.52], "O50": [0.33, 6.61, 8.25], "O51": [1.97, 5.71, 3.6], "O52": [1.72, 1.25, 10.27], "O53": [8.78, 3.69, 0.42], "O54": [10.75, 9.52, 7.48], "O55": [9.86, 0.67, 8.89], "O56": [3.73, 7.26, 1.06], "O57": [8.85, 0.79, 0.81], "O58": [7.88, 0.71, 6.55], "O59": [6.47, 7.98, 6.83], "O60": [3.58, 1.78, 1.6], "O61": [7.17, 2.28, 9.05], "O62": [5.83, 5.66, 8.89], "O63": [2.01, 9.12, 9.42], "O64": [6.0, 6.63, 4.13], "O65": [10.35, 10.03, 3.13], "O66": [0.6, 0.63, 1.64], "O67": [1.29, 2.82, 2.88], "O68": [7.2, 10.22, 9.25], "O69": [0.07, 6.41, 10.91], "O70": [4.99, 0.82, 3.92], "O71": [8.54, 7.45, 2.99], "O72": [7.96, 0.91, 3.56], "O73": [4.39, 3.87, 3.46], "O74": [1.46, 9.16, 6.14], "O75": [-1.11, 3.02, 7.43], "O76": [10.92, 0.86, 5.14], "O77": [4.58, 0.19, 9.49], "O78": [11.7, 4.45, 5.03], "O79": [3.84, 8.84, 7.1], "O80": [8.66, 9.43, 5.66], "O81": [3.89, 9.91, 1.58], "O82": [-0.4, 3.61, 10.58], "O83": [6.63, 9.36, 3.66], "O84": [3.76, 8.4, 4.26], "O85": [5.19, 0.07, 6.49], "O86": [10.0, 2.68, 3.29], "O87": [10.95, 7.44, 4.43], "O88": [6.58, 10.27, 0.96], "O89": [7.65, 4.31, 3.07], "O90": [8.5, 6.41, -0.04], "O91": [9.36, 9.09, 0.81], "O92": [2.63, 6.5, 6.2], "O93": [7.21, 3.11, 5.65], "O94": [1.22, 8.18, 2.58], "O95": [2.67, 4.4, 0.62], "O96": [8.54, 6.17, 6.06], "O97": [4.43, 2.69, 7.41], "O98": [2.13, 0.1, 3.97], "O99": [5.13, 8.39, 9.74], "O100": [6.36, 2.08, 1.05], "O101": [3.0, 6.17, 9.16], "O102": [8.54, 4.75, 8.85], "O103": [4.83, 5.14, 6.11], "O104": [6.05, 4.98, 0.72], "Sb105": [6.56, 4.09, 10.12]}}, "gap_in_hse06_ev": 1.91, "gap_in_r2scan_ev": 0.88, "levels": [{"charges": "+2/+1", "above_valence_edge_in_hse06_ev": null, "below_conduction_edge_in_hse06_ev": null, "notes_on_hse06": ["Here there is no value, as a carrier is spread over the cell at charge +1."]}, {"charges": "+1/0", "above_valence_edge_in_hse06_ev": null, "below_conduction_edge_in_hse06_ev": null, "notes_on_hse06": ["Here there is no value, as a carrier is spread over the cell at charge +1."]}, {"charges": "0/−1", "above_valence_edge_in_hse06_ev": null, "below_conduction_edge_in_hse06_ev": null, "notes_on_hse06": ["Here there is no value, as a carrier is spread over the cell at charge −1."]}, {"charges": "+2/0", "above_valence_edge_in_hse06_ev": 2.35, "below_conduction_edge_in_hse06_ev": -0.44, "above_valence_edge_in_r2scan_ev": 1.59, "notes_on_hse06": ["Here it lies above the conduction edge, so charge 0 is at best metastable."]}], "vertical_levels": [{"from_charge": "0", "to_charge": "+1", "above_valence_edge_in_hse06_ev": 1.11, "below_conduction_edge_in_hse06_ev": 0.81}], "states_in_hse06": [{"charge": "+2", "unpaired_electrons": 0, "lowest_of_the_charges_tried_at_fermi_levels": "throughout the gap", "formation_energy_in_r2scan_ev": -1.35, "correction_included_in_hse06_ev": 0.57, "bonds_of_the_added_Sb": "O at 1.94, O at 1.96, O at 2.04, O at 2.05, O at 2.06, O at 2.19 Å", "unpaired_electrons_tried_in_either_method": [0], "starts": {"HSE06": 1, "r²SCAN": 6}, "largest_force_ev_per_angstrom": 0.018, "relaxed_positions_of_atoms_that_moved_over_0.15_angstrom": {"In33": [7.78, 5.97, 1.83], "O42": [10.37, 5.69, 1.76], "O47": [4.61, 3.39, 9.94], "O51": [1.83, 5.71, 3.52], "O53": [8.59, 3.64, 0.3], "O62": [5.89, 5.49, 8.84], "O90": [8.44, 6.34, -0.17], "O102": [8.35, 4.63, 8.92], "O104": [6.18, 4.91, 0.54]}}, {"charge": "+1", "unpaired_electrons": 1, "carriers": "some spread over the cell", "bonds_of_the_added_Sb": "O at 1.95, O at 1.97, O at 2.04, O at 2.05, O at 2.07, O at 2.19 Å", "atoms_with_most_spin": [{"atom": "Sb105", "spin": 0.02}], "unpaired_electrons_tried_in_either_method": [1], "starts": {"HSE06": 2, "r²SCAN": 12}, "largest_force_ev_per_angstrom": 0.017, "relaxed_positions_of_atoms_that_moved_over_0.15_angstrom": {"In33": [7.79, 5.97, 1.83], "O42": [10.35, 5.69, 1.77], "O47": [4.6, 3.4, 9.94], "O51": [1.83, 5.71, 3.52], "O53": [8.6, 3.64, 0.3], "O62": [5.89, 5.5, 8.84], "O90": [8.44, 6.34, -0.17], "O102": [8.35, 4.63, 8.91], "O104": [6.18, 4.92, 0.55]}}, {"charge": "0", "unpaired_electrons": 0, "carriers": "on or beside the defect", "formation_energy_in_r2scan_ev": 1.84, "bonds_of_the_added_Sb": "O at 2.09, O at 2.15, O at 2.17, O at 2.19, O at 2.32 Å", "other_minima": [{"uncorrected_energy_over_this_in_hse06_ev": 0.69, "unpaired_electrons": 2, "carriers": "some away from the defect"}], "unpaired_electrons_tried_in_either_method": [0, 2], "starts": {"HSE06": 2, "r²SCAN": 20}, "largest_force_ev_per_angstrom": 0.046, "relaxed_positions_of_atoms_that_moved_over_0.15_angstrom": {"In2": [7.17, 8.32, 10.57], "In12": [3.72, 9.78, 10.58], "In33": [7.46, 6.01, 1.98], "O47": [3.93, 3.54, 10.02], "O48": [8.69, 7.95, 8.9], "O53": [9.0, 3.58, 0.4], "O61": [7.34, 2.12, 8.95], "O62": [5.88, 5.82, 8.88], "O90": [8.34, 6.1, -0.03], "Sb105": [6.81, 4.36, 10.2]}}, {"charge": "−1", "unpaired_electrons": 1, "carriers": "some spread over the cell", "bonds_of_the_added_Sb": "O at 2.10, O at 2.15, O at 2.18, O at 2.19, O at 2.34 Å", "atoms_with_most_spin": [{"atom": "In26", "spin": 0.03, "from_the_added_atom_angstrom": 7.4, "bonds": "O at 2.11, O at 2.19, O at 2.24, O at 2.25, O at 2.26 Å"}], "unpaired_electrons_tried_in_either_method": [1], "starts": {"HSE06": 2, "r²SCAN": 18}, "largest_force_ev_per_angstrom": 0.032, "relaxed_positions_of_atoms_that_moved_over_0.15_angstrom": {"In2": [7.18, 8.33, 10.57], "In12": [3.71, 9.78, 10.58], "In33": [7.46, 6.01, 1.98], "In37": [10.3, 5.1, -0.25], "O47": [3.92, 3.55, 10.03], "O48": [8.68, 7.94, 8.9], "O53": [9.01, 3.58, 0.4], "O61": [7.35, 2.11, 8.95], "O62": [5.88, 5.83, 8.88], "O90": [8.34, 6.1, -0.03], "O104": [5.94, 5.08, 0.77], "Sb105": [6.82, 4.35, 10.2]}}]}